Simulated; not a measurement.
{"formula": "Rh3Bi2S2", "space_group": "C2/m", "property": "orbital make-up of the electronic states", "method": {"name": "r²SCAN, with Löwdin's projections of the states", "program": "our DFT code", "known_error": "In our tests on 61 crystals, our DFT code and VASP agreed within 0.05 eV on a centre and 1 point on a share nine times in ten, but another choice of orbitals often changes a share by 10 to 60% of itself, and typically moves a centre by 0.1 eV, or by 0.3 for an early metal's d and 0.7 for a metal's p."}, "notes": ["Our DFT code projects the states on free atoms' orbitals, made orthogonal by Löwdin's method, and our own script averages over energy, so counts and shares are approximate.", "A shell's centre is the mean energy of the middle 80% of its filled states, over all its element's atoms, and its marks are the means around their 10% and 90% points. Its count includes its share of the bonds, so a formally empty shell has one too.", "Energies are from the Fermi level, and states are counted down to −12 eV, or −17 for Bi 6s, Bi 6p and S 3p. A shell may have gaps between its marks, so its centre is a mean and needn't be a level. Weight in a distant band can pull a mark far out, and the centre too.", "Densities of states are of both spins, and are converged to about 5%, except beside narrow peaks and in dips. Those at the Fermi level are averaged over about 0.1 eV, so beside a steep edge they take in its tail.", "The rest of the states lies in shells that aren't named, such as most elements' outer s, or in no orbital, as between the atoms. Most metals' empty p shells aren't projected on, so their neighbours' counts and shares take in part of that weight.", "These states are calculated without spin–orbit coupling, which would split Bi 6p."], "values": {"filled_shells": {"Rh 4d": {"electrons_per_atom": 8.2, "centre_eV": -2.71, "lower_mark_eV": -5.3, "upper_mark_eV": -0.9}, "Bi 6s": {"electrons_per_atom": 1.9, "centre_eV": -11.18, "lower_mark_eV": -11.8, "upper_mark_eV": -5.4}, "Bi 6p": {"electrons_per_atom": 2.8, "centre_eV": -3.55, "lower_mark_eV": -6.0, "upper_mark_eV": -1.1}, "S 3p": {"electrons_per_atom": 4.4, "centre_eV": -4.3, "lower_mark_eV": -6.3, "upper_mark_eV": -1.1}}, "states_at_the_fermi_level_per_eV_per_atom": 0.3, "mean_states_per_eV_per_atom_in_ranges_from_the_fermi_level": {"−1.5 to 0 eV": 0.81, "−0.3 to 0 eV": 0.34, "0 to 0.3 eV": 0.3, "0 to 1.5 eV": 0.46}, "shares_at_the_fermi_level_percent": {"Rh 4d": 52, "Bi 6p": 22, "S 3p": 15, "Bi 6s": 4, "the rest": 6}, "states_at_the_fermi_level_per_eV_per_atom_of_its_element": {"Rh 4d": 0.36, "Bi 6s": 0.043, "Bi 6p": 0.23, "S 3p": 0.16}}, "structure": {"cell": {"a": 11.357, "b": 8.442, "c": 7.993, "beta": 132.8}, "sites": [["Rh", "4e", 0.25, 0.25, 0], ["Rh", "4g", 0, 0.2275, 0], ["Rh", "4i", 0.2336, 0, 0.7469], ["Bi", "4i", 0.0037, 0, 0.2514], ["Bi", "4i", 0.4874, 0, 0.2237], ["S", "8j", 0.2259, 0.2689, 0.6918]], "relaxed_in": "r²SCAN", "starting_structure": "a calculated one from the Materials Project"}, "ground_state": {"method": "r²SCAN", "program": "our DFT code", "energy_above_hull_meV_per_atom": 11, "magnetic_order": "none"}, "notes_on_the_results": {"notes": ["Within 1.5 eV of the Fermi level the density of states, per eV and atom and averaged over about 0.1 eV, is highest (1.40) at the lower end of that range. Within 1.5 eV of the Fermi level it is lowest (0.29) at +0.10 eV.", "The remaining notes are on the crystal's structure and ground state.", "Spin–orbit coupling takes the ground state's density of states at the Fermi level from 0.30 to 0.38 per eV per atom."]}, "run_times": {"this_property": ["Our DFT code, r²SCAN single point with density of states (14 atoms, 6×6×6 k-mesh, 12×12×12 k-mesh for the density of states): 81 s on 16 vCPUs (AMD EPYC)."]}}